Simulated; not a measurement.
{"formula": "MgAl2S4", "space_group": "R-3m", "property": "Seebeck coefficient against doping and temperature", "of": {"carriers": "holes"}, "method": {"name": "Boltzmann equation at a constant relaxation time, on HSE06's bands with spin–orbit coupling, as our own script fitted them to its levels and r²SCAN's", "program": "The DFT code and BoltzTraP2 26.3.1", "known_error": "In our only tests with gaps over 1 eV in r²SCAN, on three oxides and TiCoSb, whose gaps reach 2.2 eV, it fell short of all 14 measured coefficients, typically by a third. Our checks add no k-points between the lines that a note describes, so a value can occasionally be off by several times what they show, above all where many bands cross near an edge, as in a supercell."}, "notes": ["Each mass is that of one parabolic band with as many holes and the same conductivity or Seebeck coefficient.", "While one sign of carrier conducts, the coefficient depends on how the relaxation time changes with energy, and not on its length. The second set of values has scattering in proportion to the density of states, which in doped crystals missed measurements by more, nearly always falling short, and sometimes had the wrong sign.", "Doping only moves the Fermi level in the static crystal's bands, which is crude at 10²¹ per cm³. Phonon drag and polarons are left out, and whether the crystal can be so doped or so heated isn't calculated.", "The remaining notes are on the crystal's structure and ground state.", "The gap in r²SCAN+rVV10 is typically 20 to 30% too narrow, by our tests."], "caution": "Some of these results are doubtful; see the notes after them.", "values": {"net_doping_per_cm3": [1e+18, 1e+19, 1e+20, 1e+21], "seebeck_coefficient_microvolt_per_K": {"300 K": [626, 429, 246, 83], "600 K": [720, 522, 325, 131], "900 K": [760, 561, 363, 166]}, "seebeck_coefficient_with_scattering_by_density_of_states_microvolt_per_K": {"300 K": [566, 370, 196, 81], "600 K": [692, 494, 302, 122], "900 K": [737, 539, 342, 147]}, "seebeck_coefficient_by_axis_microvolt_per_K": {"a": {"300 K": [626, 429, 246, 83], "600 K": [720, 522, 325, 131], "900 K": [759, 561, 363, 166]}, "c": {"300 K": [null, null, null, null], "600 K": [null, null, null, null], "900 K": [null, null, null, null]}}, "conductivity_over_relaxation_time_1e18_per_ohm_m_s": {"300 K": [0.011, 0.11, 1.1, 13], "600 K": [0.012, 0.12, 1.2, 13], "900 K": [0.012, 0.12, 1.3, 13]}, "conductivity_over_relaxation_time_by_axis_1e18_per_ohm_m_s": {"a": {"300 K": [0.017, 0.17, 1.6, 19], "600 K": [0.018, 0.18, 1.8, 19], "900 K": [0.019, 0.19, 1.9, 20]}, "c": {"300 K": [null, null, null, null], "600 K": [null, null, null, null], "900 K": [null, null, null, null]}}, "fermi_level_below_the_valence_band_top_eV": {"300 K": [-0.12, -0.06, 0.0, 0.12], "600 K": [-0.3, -0.18, -0.06, 0.11], "900 K": [-0.49, -0.32, -0.13, 0.09]}, "conductivity_mass_in_electron_masses": {"300 K": [2.5, 2.5, 2.6, 2.2], "600 K": [2.4, 2.4, 2.4, 2.2], "900 K": [2.3, 2.3, 2.2, 2.1]}, "seebeck_mass_in_electron_masses": {"300 K": [2.8, 2.8, 3.1, 2.9], "600 K": [2.9, 2.9, 2.9, 2.5], "900 K": [2.6, 2.6, 2.6, 2.4]}, "highest_power_factor_over_relaxation_time_1e10_W_per_m_K2_s": {"300 K": 11, "600 K": 23, "900 K": 36}, "doping_at_that_power_factor_per_cm3": {"300 K": 5e+20, "600 K": 7e+20, "900 K": 1e+21}, "seebeck_coefficient_at_that_power_factor_microvolt_per_K": {"300 K": 130, "600 K": 160, "900 K": 166}, "gap_of_these_bands_eV": 2.95}, "structure": {"cell": {"a": 3.685, "c": 36.643}, "sites": [["Mg", "3a", 0, 0, 0], ["Al", "6c", 0, 0, 0.2369], ["S", "6c", 0, 0, 0.1224], ["S", "6c", 0, 0, 0.2957]], "relaxed_in": "r²SCAN+rVV10", "starting_structure": "a calculated one from the Materials Project"}, "ground_state": {"method": "r²SCAN+rVV10", "program": "dft", "energy_above_hull_meV_per_atom": 38, "magnetic_order": "none"}, "notes_on_the_results": {"notes": ["The bands are r²SCAN's, corrected by a fit to HSE06's own levels at 56 k-points. Near the edges the fit misses a point that is left out of it by about 1 meV, on average.", "The bands have a gap of 2.95 eV, against a gap of 2.46 eV in r²SCAN with spin–orbit coupling.", "The sums count the calculated bands' states within 1.2 eV of the band edges, with BoltzTraP2's limit on the Fermi function's argument (fd._FD_XMAX) set to 60. For the second set, our script finds the mean squared velocity at each energy in bins of 0.005 meV, on up to eight randomly shifted k-meshes.", "BoltzTraP2 interpolated the bands from 1,727 k-points that symmetry leaves distinct, and misses further points near the edges by about 1 meV. The crystal's lattice planes lie up to 12.2 Å apart, so each k-point near a band edge was put on a line of 16 across the zone, at right angles to those planes. As a check, the sums were repeated with lines of half as many, and with a Fourier series that is smoother from one line to the next, each time with other random shifts. That changes the given tables of Seebeck coefficients and conductivities by 3% or less, with a coefficient's size taken as at least 86 μV/K and at most 500. The values along an axis are null wherever it conducts under 2% as well as the best, since the fit's errors of a few meV can exceed the bands' own dispersion along it.", "The values without an axis are for grains of all orientations side by side. It can conduct under 5% as well along c as it does at best, so the coefficient there is of little use.", "The highest power factor is sought among the dopings of 10¹⁷ to 10²¹ per cm³ that give the coefficient the carriers' own sign, and leave the Fermi level within 0.5 eV of the gap. At 900 K it is still rising at one of those limits.", "The remaining notes are on the crystal's structure and ground state.", "The crystal lies 38 meV per atom above another structure of this formula, a measured one (COD 1536643) in space group Pnma."]}, "run_times": {"this_property": ["r²SCAN single point, 2 runs (7 atoms): 4 s (100 k-points) and 5 s (256 k-points) on 4 vCPUs (AMD EPYC).", "r²SCAN single point with band energies, 2 runs (7 atoms, 100 k-points): 4 s (bands at 19 k-points) and 5 s (bands at 59 k-points) on 4 vCPUs (AMD EPYC).", "r²SCAN+SOC single point with band energies, 3 runs (7 atoms, 100 k-points): from 9 s (bands at 30 k-points) to 17 s (bands at 208 k-points) on 16 vCPUs (AMD EPYC), summing to 38 s.", "r²SCAN+SOC single point with band energies (7 atoms, 100 k-points, bands at 8 k-points): 8 s on 4 vCPUs (AMD EPYC).", "Gaussian-process model of a hybrid's correction to the bands, 3 runs: 1 to 2 s each on 4 vCPUs (AMD EPYC), summing to 4 s.", "HSE06+SOC single point with band energies, 2 runs (7 atoms, 49 k-points, light settings): 39 s (bands at 20 k-points) and 43 s (bands at 28 k-points) on 16 vCPUs (AMD EPYC).", "r²SCAN+SOC single point with band energies, 6 runs (7 atoms, 100 k-points): from 13 s to 16 s (both of those: bands at 236 k-points) on 16 vCPUs, summing to 87 s.", "BoltzTraP2, band interpolation and Boltzmann transport, 3 runs (7 atoms, 7 bands): from 19 s (875 irreducible k-points) to 42 s (1,727 irreducible k-points) on 4 vCPUs (AMD EPYC), summing to 97 s.", "Together these used 64 vCPU-minutes."]}}